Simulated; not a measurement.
{"formula": "Au6SiBi2", "space_group": "Fm-3m", "property": "plasma frequency and Fermi velocity", "method": {"name": "r²SCAN", "program": "The DFT code and BoltzTraP2 26.3.1", "known_error": "In our tests on 28 metals, its plasma frequencies missed the measured ones by 13% in the median and were mostly too high, most of all in the magnets Fe and FeSn, at 1.7 and 2.6 times the measured."}, "notes": ["BoltzTraP2 interpolated the bands from 120 irreducible k-points. The sums over the Fermi surface are at 300 K, without spin–orbit coupling. The plasma frequency is Drude's, unscreened. All electrons are taken to have one mean free path λ, which isn't calculated. Correlations that make electrons heavier are left out."], "values": {"plasma_frequency_eV": 6.94, "rms_fermi_velocity_1e5_m_per_s": 9.99, "resistivity_times_mean_free_path_1e-16_ohm_m2": 10.4}, "structure": {"cell": {"a": 9.045}, "sites": [["Au", "24e", 0.272, 0, 0], ["Si", "4a", 0, 0, 0], ["Bi", "8c", 0.25, 0.25, 0.25]], "relaxed_in": "r²SCAN", "starting_structure": "a calculated one from the Alexandria database"}, "ground_state": {"method": "r²SCAN", "program": "dft", "energy_above_hull_meV_per_atom": 104, "magnetic_order": "none"}, "notes_on_the_results": {"notes": ["On their own k-mesh, these sums have 0.38 states per eV and atom at the Fermi level."]}, "run_times": {"this_property": ["r²SCAN single point with band energies, 3 runs (9 atoms, 6×6×6 k-mesh): from 9 s (bands at 22 k-points) to 40 s (bands at 120 k-points) on 4 vCPUs (Intel Xeon), summing to 69 s.", "r²SCAN single point with band energies, 2 runs (9 atoms, 6×6×6 k-mesh, bands at 320 k-points): 12 to 15 s each on 16 vCPUs (AMD EPYC).", "BoltzTraP2, band interpolation and Boltzmann transport, 3 runs (9 atoms, 6 bands): from 17 s (120 irreducible k-points) to 19 s (22 irreducible k-points) on 4 vCPUs (AMD EPYC), summing to 54 s.", "Together these used 15 vCPU-minutes."]}}